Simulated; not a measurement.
{"series": "On fluorinated monoclinic HfO₂(-111), with 18.3 F per nm², SiL₄ hands one L to one Hf atom, and leaves with one of the surface's halogen atoms", "what_changes": "the ligand L", "about": "These values are gathered from the members' own records, and the series may have further members that aren't given here. A pair of members is compared in the methods that have both. The methods disagree on it if two put it in opposite orders, each by more than any stated margin, and it's otherwise too close to tell if one is within that margin. Signs are counted likewise. A percentage is null where the mean size is within the margin. Agreement between methods doesn't show that they're right.", "quantities": [{"quantity": "the barrier from the lowest earlier minimum on the surface to the saddle, in eV", "methods_and_checks": ["A model of a step in thermal atomic layer etching. Materials and reagents are varied systematically, so this pair needn't be a known or workable etch. A star marks what is bound to the surface. Each gas is the one written molecule, though some would condense or form dimers, as those of Al and Ga do strongly. Plane-wave PAW DFT on slabs in the DFT code, with no zero-point terms. A learned potential proposed the structures, r²SCAN+rVV10 converged them, and any other method is a single point on those. This sort missed our check against the temperatures at which chlorosilanes begin to exchange Cl for F on fluoride powders, which tests only an order. Over 14 cases, the path's highest point over the free reagent in r²SCAN+rVV10 put 16 of 22 like pairs (73%) in the measured order, where the mark was 75% and chance gives 50%. No other reagent or sort of surface was tested. Si(CH₃)₄, which doesn't react, lay above SiCl₄ on 5 of the 5 fluorides that have both values, where the mark was 5 of 6. No single step's measured barrier was found. RPBE has no dispersion term, so can put a state that dispersion binds, as it does a large adsorbed molecule, far too high. The methods' agreement is therefore also counted without it. A search with twice the effort and another seed led DFT to a highest saddle or a product over 0.1 eV lower in 8 of 28 repeated cases (by up to 1.19 eV), and to another sort of outcome in 3. On bare oxides alone, it found a lower one in 4 of 7. "], "members": [{"member": "Br", "note": "F* + SiBr₄ → Br* + SiFBr₃. Si goes to a bridging F that isn't bonded to that Hf atom. The path starts after a move of one of the surface's F, whose barrier is unknown. In r²SCAN+rVV10 this path's own products lie 0.4 eV above the saddle. No path was converged up to one of its minima, so a higher saddle may lie there. It's on the prepared surface, which can rebuild to a lower form. Its path ends far above the lowest product."}, {"member": "CH₃", "note": "F* + Si(CH₃)₄ → CH₃* + SiF(CH₃)₃. Si goes to a terminal F that isn't bonded to that Hf atom. The path starts after a move of one of the surface's F, whose barrier is unknown. In r²SCAN+rVV10 this path's own products lie 0.3 eV above the saddle. It's on the prepared surface, which can rebuild to a lower form. Its own record lists a doubt.", "r²SCAN+rVV10": 1.58, "HSE06-D3(BJ)": 1.59, "rev-vdW-DF2": 1.66, "RPBE": 2.62, "ωB97M-V": 1.47}, {"member": "Cl", "note": "F* + SiCl₄ → Cl* + SiFCl₃. Si goes to a terminal F of the same Hf atom. It's on the prepared surface, which can rebuild to a lower form. Its own record lists a doubt.", "r²SCAN+rVV10": 1.12, "HSE06-D3(BJ)": 1.17, "rev-vdW-DF2": 1.16, "RPBE": 1.64, "ωB97M-V": 1.1}, {"member": "H", "note": "F* + SiH₄ → H* + SiH₃F. Si goes to a terminal F of the same Hf atom. In r²SCAN+rVV10 this path's own products lie 0.3 eV above the saddle. It's on the prepared surface, which can rebuild to a lower form. Its own record lists a doubt.", "r²SCAN+rVV10": 1.06, "HSE06-D3(BJ)": 1.07, "rev-vdW-DF2": 1.07, "RPBE": 1.11, "ωB97M-V": 1.14}], "agreement": {"margin": 0.03, "all methods but RPBE": {"on_each_member's_sign": {"agree": 3, "disagree": 0}, "on_each_pair's_order": {"agree": 2, "disagree": 1}}, "all methods": {"on_each_member's_sign": {"agree": 3, "disagree": 0}, "on_each_pair's_order": {"agree": 2, "disagree": 1}}, "HSE06-D3(BJ) against r²SCAN+rVV10": {"on_each_member's_sign": {"agree": 3, "disagree": 0}, "on_each_pair's_order": {"agree": 3, "disagree": 0}, "mean_difference": 0.0233, "mean_absolute_difference_as_percent_of_the_mean_size": 1.9, "mean_absolute_difference_in_changes_between_members_as_percent_of_their_mean_size": 7.7}, "rev-vdW-DF2 against r²SCAN+rVV10": {"on_each_member's_sign": {"agree": 3, "disagree": 0}, "on_each_pair's_order": {"agree": 3, "disagree": 0}, "mean_difference": 0.0433, "mean_absolute_difference_as_percent_of_the_mean_size": 3.5, "mean_absolute_difference_in_changes_between_members_as_percent_of_their_mean_size": 13.5}, "ωB97M-V against r²SCAN+rVV10": {"on_each_member's_sign": {"agree": 3, "disagree": 0}, "on_each_pair's_order": {"agree": 2, "disagree": 1}, "mean_difference": -0.0167, "mean_absolute_difference_as_percent_of_the_mean_size": 5.6, "mean_absolute_difference_in_changes_between_members_as_percent_of_their_mean_size": 36.5}, "RPBE against r²SCAN+rVV10": {"on_each_member's_sign": {"agree": 3, "disagree": 0}, "on_each_pair's_order": {"agree": 3, "disagree": 0}, "mean_difference": 0.537, "mean_absolute_difference_as_percent_of_the_mean_size": 42.8, "mean_absolute_difference_in_changes_between_members_as_percent_of_their_mean_size": 190.4}}}, {"quantity": "the saddle's energy from the gas, in eV", "methods_and_checks": ["A model of a step in thermal atomic layer etching. Materials and reagents are varied systematically, so this pair needn't be a known or workable etch. A star marks what is bound to the surface. Each gas is the one written molecule, though some would condense or form dimers, as those of Al and Ga do strongly. Plane-wave PAW DFT on slabs in the DFT code, with no zero-point terms. A learned potential proposed the structures, r²SCAN+rVV10 converged them, and any other method is a single point on those. This sort missed our check against the temperatures at which chlorosilanes begin to exchange Cl for F on fluoride powders, which tests only an order. Over 14 cases, the path's highest point over the free reagent in r²SCAN+rVV10 put 16 of 22 like pairs (73%) in the measured order, where the mark was 75% and chance gives 50%. No other reagent or sort of surface was tested. Si(CH₃)₄, which doesn't react, lay above SiCl₄ on 5 of the 5 fluorides that have both values, where the mark was 5 of 6. No single step's measured barrier was found. RPBE has no dispersion term, so can put a state that dispersion binds, as it does a large adsorbed molecule, far too high. The methods' agreement is therefore also counted without it. A search with twice the effort and another seed led DFT to a highest saddle or a product over 0.1 eV lower in 8 of 28 repeated cases (by up to 1.19 eV), and to another sort of outcome in 3. On bare oxides alone, it found a lower one in 4 of 7. "], "members": [{"member": "Br", "note": "F* + SiBr₄ → Br* + SiFBr₃. Si goes to a bridging F that isn't bonded to that Hf atom. The path starts after a move of one of the surface's F, whose barrier is unknown. In r²SCAN+rVV10 this path's own products lie 0.4 eV above the saddle. No path was converged up to one of its minima, so a higher saddle may lie there. It's on the prepared surface, which can rebuild to a lower form. Its path ends far above the lowest product."}, {"member": "CH₃", "note": "F* + Si(CH₃)₄ → CH₃* + SiF(CH₃)₃. Si goes to a terminal F that isn't bonded to that Hf atom. The path starts after a move of one of the surface's F, whose barrier is unknown. In r²SCAN+rVV10 this path's own products lie 0.3 eV above the saddle. It's on the prepared surface, which can rebuild to a lower form. Its own record lists a doubt.", "r²SCAN+rVV10": 1.18, "HSE06-D3(BJ)": 1.1, "rev-vdW-DF2": 1.36, "RPBE": 2.92, "ωB97M-V": 1.03}, {"member": "Cl", "note": "F* + SiCl₄ → Cl* + SiFCl₃. Si goes to a terminal F of the same Hf atom. It's on the prepared surface, which can rebuild to a lower form. Its own record lists a doubt.", "r²SCAN+rVV10": 0.66, "HSE06-D3(BJ)": 0.59, "rev-vdW-DF2": 0.81, "RPBE": 1.97, "ωB97M-V": 0.6}, {"member": "H", "note": "F* + SiH₄ → H* + SiH₃F. Si goes to a terminal F of the same Hf atom. In r²SCAN+rVV10 this path's own products lie 0.3 eV above the saddle. It's on the prepared surface, which can rebuild to a lower form. Its own record lists a doubt.", "r²SCAN+rVV10": 0.78, "HSE06-D3(BJ)": 0.72, "rev-vdW-DF2": 0.86, "RPBE": 1.46, "ωB97M-V": 0.82}], "agreement": {"margin": 0.03, "all methods but RPBE": {"on_each_member's_sign": {"agree": 3, "disagree": 0}, "on_each_pair's_order": {"agree": 3, "disagree": 0}}, "all methods": {"on_each_member's_sign": {"agree": 3, "disagree": 0}, "on_each_pair's_order": {"agree": 2, "disagree": 1}}, "HSE06-D3(BJ) against r²SCAN+rVV10": {"on_each_member's_sign": {"agree": 3, "disagree": 0}, "on_each_pair's_order": {"agree": 3, "disagree": 0}, "mean_difference": -0.07, "mean_absolute_difference_as_percent_of_the_mean_size": 8.0, "mean_absolute_difference_in_changes_between_members_as_percent_of_their_mean_size": 3.8}, "rev-vdW-DF2 against r²SCAN+rVV10": {"on_each_member's_sign": {"agree": 3, "disagree": 0}, "on_each_pair's_order": {"agree": 3, "disagree": 0}, "mean_difference": 0.137, "mean_absolute_difference_as_percent_of_the_mean_size": 15.6, "mean_absolute_difference_in_changes_between_members_as_percent_of_their_mean_size": 19.2}, "ωB97M-V against r²SCAN+rVV10": {"on_each_member's_sign": {"agree": 3, "disagree": 0}, "on_each_pair's_order": {"agree": 3, "disagree": 0}, "mean_difference": -0.0567, "mean_absolute_difference_as_percent_of_the_mean_size": 9.5, "mean_absolute_difference_in_changes_between_members_as_percent_of_their_mean_size": 36.5}, "RPBE against r²SCAN+rVV10": {"on_each_member's_sign": {"agree": 3, "disagree": 0}, "on_each_pair's_order": {"agree": 2, "disagree": 1}, "mean_difference": 1.24, "mean_absolute_difference_as_percent_of_the_mean_size": 142.4, "mean_absolute_difference_in_changes_between_members_as_percent_of_their_mean_size": 203.8}}}, {"quantity": "the adsorption energy, in eV", "methods_and_checks": ["A model of a step in thermal atomic layer etching. Materials and reagents are varied systematically, so this pair needn't be a known or workable etch. A star marks what is bound to the surface. Each gas is the one written molecule, though some would condense or form dimers, as those of Al and Ga do strongly. Plane-wave PAW DFT on slabs in the DFT code, with no zero-point terms. A learned potential proposed the structures, r²SCAN+rVV10 converged them, and any other method is a single point on those. This sort missed our check against the temperatures at which chlorosilanes begin to exchange Cl for F on fluoride powders, which tests only an order. Over 14 cases, the path's highest point over the free reagent in r²SCAN+rVV10 put 16 of 22 like pairs (73%) in the measured order, where the mark was 75% and chance gives 50%. No other reagent or sort of surface was tested. Si(CH₃)₄, which doesn't react, lay above SiCl₄ on 5 of the 5 fluorides that have both values, where the mark was 5 of 6. No single step's measured barrier was found. RPBE has no dispersion term, so can put a state that dispersion binds, as it does a large adsorbed molecule, far too high. The methods' agreement is therefore also counted without it. A search with twice the effort and another seed led DFT to a highest saddle or a product over 0.1 eV lower in 8 of 28 repeated cases (by up to 1.19 eV), and to another sort of outcome in 3. On bare oxides alone, it found a lower one in 4 of 7. "], "members": [{"member": "Br", "note": "F* + SiBr₄ → Br* + SiFBr₃. It's on the prepared surface, which can rebuild to a lower form. Its own record lists a doubt.", "r²SCAN+rVV10": -0.51, "HSE06-D3(BJ)": -0.7, "rev-vdW-DF2": -0.38, "RPBE": 0.37, "ωB97M-V": -0.56}, {"member": "CH₃", "note": "F* + Si(CH₃)₄ → CH₃* + SiF(CH₃)₃. It's on the prepared surface, which can rebuild to a lower form. Its own record lists a doubt.", "r²SCAN+rVV10": -0.41, "HSE06-D3(BJ)": -0.48, "rev-vdW-DF2": -0.3, "RPBE": 0.31, "ωB97M-V": -0.44}, {"member": "Cl", "note": "F* + SiCl₄ → Cl* + SiFCl₃. It's on the prepared surface, which can rebuild to a lower form. Its own record lists a doubt.", "r²SCAN+rVV10": -0.46, "HSE06-D3(BJ)": -0.58, "rev-vdW-DF2": -0.35, "RPBE": 0.33, "ωB97M-V": -0.5}, {"member": "H", "note": "F* + SiH₄ → H* + SiH₃F. It's on the prepared surface, which can rebuild to a lower form. Its own record lists a doubt.", "r²SCAN+rVV10": -0.28, "HSE06-D3(BJ)": -0.34, "rev-vdW-DF2": -0.2, "RPBE": 0.35, "ωB97M-V": -0.32}], "agreement": {"margin": 0.03, "all methods but RPBE": {"on_each_member's_sign": {"agree": 4, "disagree": 0}, "on_each_pair's_order": {"agree": 5, "disagree": 0, "too_close_to_tell": 1}}, "all methods": {"on_each_member's_sign": {"agree": 0, "disagree": 4}, "on_each_pair's_order": {"agree": 1, "disagree": 2, "too_close_to_tell": 3}}, "HSE06-D3(BJ) against r²SCAN+rVV10": {"on_each_member's_sign": {"agree": 4, "disagree": 0}, "on_each_pair's_order": {"agree": 6, "disagree": 0}, "mean_difference": -0.11, "mean_absolute_difference_as_percent_of_the_mean_size": 26.5, "mean_absolute_difference_in_changes_between_members_as_percent_of_their_mean_size": 59.5}, "rev-vdW-DF2 against r²SCAN+rVV10": {"on_each_member's_sign": {"agree": 4, "disagree": 0}, "on_each_pair's_order": {"agree": 5, "disagree": 0, "too_close_to_tell": 1}, "mean_difference": 0.108, "mean_absolute_difference_as_percent_of_the_mean_size": 25.9, "mean_absolute_difference_in_changes_between_members_as_percent_of_their_mean_size": 20.3}, "ωB97M-V against r²SCAN+rVV10": {"on_each_member's_sign": {"agree": 4, "disagree": 0}, "on_each_pair's_order": {"agree": 6, "disagree": 0}, "mean_difference": -0.04, "mean_absolute_difference_as_percent_of_the_mean_size": 9.6, "mean_absolute_difference_in_changes_between_members_as_percent_of_their_mean_size": 8.1}, "RPBE against r²SCAN+rVV10": {"on_each_member's_sign": {"agree": 0, "disagree": 4}, "on_each_pair's_order": {"agree": 1, "disagree": 2, "too_close_to_tell": 3}, "mean_difference": 0.755, "mean_absolute_difference_as_percent_of_the_mean_size": 181.9, "mean_absolute_difference_in_changes_between_members_as_percent_of_their_mean_size": 110.8}}}, {"quantity": "the reaction energy, in eV", "methods_and_checks": ["A model of a step in thermal atomic layer etching. Materials and reagents are varied systematically, so this pair needn't be a known or workable etch. A star marks what is bound to the surface. Each gas is the one written molecule, though some would condense or form dimers, as those of Al and Ga do strongly. Plane-wave PAW DFT on slabs in the DFT code, with no zero-point terms. A learned potential proposed the structures, r²SCAN+rVV10 converged them, and any other method is a single point on those. This sort missed our check against the temperatures at which chlorosilanes begin to exchange Cl for F on fluoride powders, which tests only an order. Over 14 cases, the path's highest point over the free reagent in r²SCAN+rVV10 put 16 of 22 like pairs (73%) in the measured order, where the mark was 75% and chance gives 50%. No other reagent or sort of surface was tested. Si(CH₃)₄, which doesn't react, lay above SiCl₄ on 5 of the 5 fluorides that have both values, where the mark was 5 of 6. No single step's measured barrier was found. RPBE has no dispersion term, so can put a state that dispersion binds, as it does a large adsorbed molecule, far too high. The methods' agreement is therefore also counted without it. A search with twice the effort and another seed led DFT to a highest saddle or a product over 0.1 eV lower in 8 of 28 repeated cases (by up to 1.19 eV), and to another sort of outcome in 3. On bare oxides alone, it found a lower one in 4 of 7. "], "members": [{"member": "Br", "note": "F* + SiBr₄ → Br* + SiFBr₃. It's on the prepared surface, which can rebuild to a lower form. The surface after is in the lowest form that was found with the ligand on that atom, and not the path's own. Its own record lists a doubt.", "r²SCAN+rVV10": -0.08, "rev-vdW-DF2": -0.01, "RPBE": 0.19, "HSE06-D3(BJ)": -0.13, "ωB97M-V": -0.12}, {"member": "CH₃", "note": "F* + Si(CH₃)₄ → CH₃* + SiF(CH₃)₃. It's on the prepared surface, which can rebuild to a lower form. The surface after is in the lowest form that was found with the ligand on that atom, and not the path's own. Its own record lists a doubt.", "r²SCAN+rVV10": 0.71, "rev-vdW-DF2": 0.74, "RPBE": 0.87, "HSE06-D3(BJ)": 0.65, "ωB97M-V": 0.66}, {"member": "Cl", "note": "F* + SiCl₄ → Cl* + SiFCl₃. It's on the prepared surface, which can rebuild to a lower form. The surface after is in the lowest form that was found with the ligand on that atom, and not the path's own. Its own record lists a doubt.", "r²SCAN+rVV10": -0.12, "rev-vdW-DF2": -0.07, "RPBE": 0.1, "HSE06-D3(BJ)": -0.16, "ωB97M-V": -0.14}, {"member": "H", "note": "F* + SiH₄ → H* + SiH₃F. It's on the prepared surface, which can rebuild to a lower form. The surface after is in the lowest form that was found with the ligand on that atom, and not the path's own. Its own record lists a doubt.", "r²SCAN+rVV10": 0.75, "rev-vdW-DF2": 0.56, "RPBE": 0.26, "HSE06-D3(BJ)": 0.52, "ωB97M-V": 0.74}], "agreement": {"margin": 0.03, "all methods but RPBE": {"on_each_member's_sign": {"agree": 3, "disagree": 0, "too_close_to_tell": 1}, "on_each_pair's_order": {"agree": 4, "disagree": 1, "too_close_to_tell": 1}}, "all methods": {"on_each_member's_sign": {"agree": 2, "disagree": 2}, "on_each_pair's_order": {"agree": 4, "disagree": 1, "too_close_to_tell": 1}}, "rev-vdW-DF2 against r²SCAN+rVV10": {"on_each_member's_sign": {"agree": 3, "disagree": 0, "too_close_to_tell": 1}, "on_each_pair's_order": {"agree": 5, "disagree": 1}, "mean_difference": -0.01, "mean_absolute_difference_as_percent_of_the_mean_size": 20.5, "mean_absolute_difference_in_changes_between_members_as_percent_of_their_mean_size": 23.5}, "HSE06-D3(BJ) against r²SCAN+rVV10": {"on_each_member's_sign": {"agree": 4, "disagree": 0}, "on_each_pair's_order": {"agree": 4, "disagree": 1, "too_close_to_tell": 1}, "mean_difference": -0.095, "mean_absolute_difference_as_percent_of_the_mean_size": 22.9, "mean_absolute_difference_in_changes_between_members_as_percent_of_their_mean_size": 17.1}, "ωB97M-V against r²SCAN+rVV10": {"on_each_member's_sign": {"agree": 4, "disagree": 0}, "on_each_pair's_order": {"agree": 5, "disagree": 0, "too_close_to_tell": 1}, "mean_difference": -0.03, "mean_absolute_difference_as_percent_of_the_mean_size": 7.2, "mean_absolute_difference_in_changes_between_members_as_percent_of_their_mean_size": 4.1}, "RPBE against r²SCAN+rVV10": {"on_each_member's_sign": {"agree": 2, "disagree": 2}, "on_each_pair's_order": {"agree": 5, "disagree": 1}, "mean_difference": 0.04, "mean_absolute_difference_as_percent_of_the_mean_size": 68.7, "mean_absolute_difference_in_changes_between_members_as_percent_of_their_mean_size": 68.8}}}]}